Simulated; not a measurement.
{"formula": "CsGa(SeO3)2", "space_group": "C2/m", "property": "band gap", "method": {"name": "HSE06, without phonons or spin–orbit coupling, but for the values that name the coupling", "program": "dft", "known_error": "In our tests on crystals other than halides to which it gave 4 to 6 eV, HSE06 missed 14 measured band gaps by 0.4 eV on average, nearly always too narrow, and 28 edges of absorption by as much, either way."}, "notes": ["Coordinates of k are in the reciprocal axes of the conventional cell."], "structure": {"cell": {"a": 13.901, "b": 5.495, "c": 18.398, "beta": 107.7}, "sites": [["Cs", "2a", 0, 0, 0], ["Cs", "2d", 0, 0.5, 0.5], ["Cs", "4i", 0.0495, 0, 0.7073], ["Ga", "4i", 0.299, 0, 0.6347], ["Ga", "4i", 0.3433, 0, 0.1279], ["Se", "4i", 0.2061, 0, 0.4543], ["Se", "4i", 0.2359, 0, 0.9445], ["Se", "4i", 0.2418, 0, 0.2666], ["Se", "4i", 0.4454, 0, 0.8196], ["O", "4i", 0.1799, 0, 0.5396], ["O", "4i", 0.346, 0, 0.018], ["O", "4i", 0.3449, 0, 0.2355], ["O", "4i", 0.4207, 0, 0.7229], ["O", "8j", 0.0344, 0.2763, 0.8479], ["O", "8j", 0.1332, 0.242, 0.4109], ["O", "8j", 0.2258, 0.2595, 0.6721], ["O", "8j", 0.2429, 0.26, 0.1076]], "relaxed_in": "r²SCAN", "starting_structure": "a measured one from the Crystallography Open Database"}, "values": {"band_gap_eV": 5.79, "gap_type": "direct", "valence_top_at": "Γ", "conduction_bottom_at": "Γ", "least_direct_gap_eV": 5.79, "band_gap_with_spin_orbit_eV": 5.79}, "ground_state": {"method": "r²SCAN", "program": "dft", "energy_above_hull_meV_per_atom": 0, "band_gap_eV": 4.71, "magnetic_order": "none"}, "notes_on_the_results": {"notes": ["The valence bands are as high at a point near k = (0, 0.2, 0), to within 0.01 eV.", "Spin–orbit coupling doesn't change the gap in r²SCAN on this structure, and so is taken not to change HSE06's."]}, "run_times": {"this_property": ["HSE06 single point with band energies (40 atoms, 12 k-points, bands at 6 k-points): 49 s on 32 vCPUs (AMD EPYC).", "r²SCAN+SOC single point with band energies (40 atoms, 15 k-points, with a search for the band edges over many further k-points): 41 s on 16 vCPUs (AMD EPYC).", "Together these used 37 vCPU-minutes.", "Of these, the runs added for a study of the band edges with spin–orbit coupling (methods run: r²SCAN+SOC) used 11 vCPU-minutes.", "A calculation may also rest on runs that weren't added for it."]}}